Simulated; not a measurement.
{"formula": "CoCrS3", "space_group": "P2_1/m", "property": "band gap", "method": {"name": "HSE06, without phonons or spin–orbit coupling", "program": "dft", "known_error": "In our tests on 44 magnetic insulators of 3d metals, HSE06 missed the measured gap, mostly an edge of absorption, by 0.7 eV on average, and was usually too wide."}, "notes": ["The least direct gap is taken within one spin.", "If this gap lies between the filled and the empty d levels of Co, HSE06 may overstate it, since in pyrite it sets such levels over 1 eV farther apart than GW does (Zhang and Jiang, 2021, Front. Chem. 9, 747972).", "HSE06's band edges were sought on its k-mesh, at points where the ground state's bands lie at or near their edges, and where its own levels pointed to a narrower gap. So a place that symmetry doesn't fix is usually taken from those bands, and is only rough.", "HSE06 can open a false gap in a magnetic chalcogenide, pnictide or intermetallic compound of V, Cr, Fe, Co or Ni that is really a metal, or make a real gap far too wide: in one of our tests three times the measured one.", "Coordinates of k are in the reciprocal axes of the conventional cell.", "The remaining notes are on the crystal's structure and ground state.", "r²SCAN can choose the wrong magnetic order, or give one to a crystal that really has none."], "caution": "The crystal's structure or ground state is in some doubt; see the notes after the results.", "structure": {"cell": {"a": 5.876, "b": 3.365, "c": 8.476, "beta": 103.63}, "sites": [["Co", "2e", 0.2352, 0.25, 0.4884], ["Cr", "2e", 0.3565, 0.25, 0.8368], ["S", "2e", 0.5393, 0.25, 0.3567], ["S", "2e", 0.7367, 0.25, 0.0016], ["S", "2e", 0.9747, 0.25, 0.6422]], "relaxed_in": "r²SCAN", "starting_structure": "a calculated one from the Alexandria database"}, "values": {"band_gap_eV": 0.78, "gap_type": "indirect", "valence_top_at": "Γ", "conduction_bottom_at": "near k = (0, 0.3, 0)", "least_direct_gap_eV": 1.36, "least_direct_gap_at": "near k = (0, 0.2, 0)"}, "ground_state": {"method": "r²SCAN", "program": "dft", "energy_above_hull_meV_per_atom": 66, "band_gap_eV": 0.25, "magnetic_order": "ferromagnetic", "kind_of_order_is_decided_in_this_method": false}, "notes_on_the_results": {"notes": ["Both edges belong to the majority spin.", "The remaining notes are on the crystal's structure and ground state.", "The magnetic order is undecided, since the lowest states are too close to rank with confidence.", "The gap depends on the order: in r²SCAN and on the same k-points, another state, with opposed spins and no net moment, has a gap that is 0.27 eV wider.", "Calculated moments can open a gap as narrow as this crystal's in one that is really a metal, as r²SCAN's do in TaSe₂, though a real gap may also be wider."]}, "run_times": {"this_property": ["HSE06 single point with band energies, 2 runs (10 atoms, 50 k-points, bands at 9 k-points, spin-polarised): 33 to 34 s each on 16 vCPUs (AMD EPYC).", "PBEsol+U single point, 6 runs (10 atoms, 18 k-points, spin-polarised): 6 to 10 s each on 4 vCPUs (AMD EPYC), summing to 50 s.", "PBEsol+U search for the lowest filling of the orbitals (10 atoms, 18 k-points, spin-polarised, light settings): 29 s on 4 vCPUs (AMD EPYC).", "Together these used 23 vCPU-minutes."]}}